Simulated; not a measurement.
{"material": "PdCoO₂ on CdSe(000-1)", "family": "semiconductors under one contact", "design": {"semiconductor": "CdSe", "face": "(000-1)", "contact": "PdCoO2"}, "name": "PdCoO₂ on CdSe(000-1)", "semiconductor": "CdSe", "semiconductor_face": "(000-1)", "contact": "PdCoO2", "contact_structure": "delafossite", "contact_space_group": "R-3m", "spin": "none, so any magnetic order is left out", "terminating_element": null, "segregated_element": null, "method": "Periodic cells of alternating semiconductor and contact, each with two interfaces and its own orientation of the contact, which takes the strain. The learned potential PET-MAD chose each cell's endings and arrangement. Our DFT code then relaxed all but the semiconductor's middle in r²SCAN (PAW, 480 eV). A barrier joins r²SCAN's Fermi level to the bulk's HSE06 band edges through the electrostatic potential in that middle, with spin–orbit coupling in the valence edge. It is the named face's, and the interface energy is the mean of that face's and the opposite one's. The interface energy is against the bulk semiconductor and the strained contact, whose strain energy is the learned potential's, at the chemical potentials given, which are in the middle of any range that is left free, and against the pure element for any added atoms. That with no reservoir has each cell at the potentials that favour it least, of those that the two crystals allow. A relaxation has settled once its forces are under 0.12 eV/Å and the next step promises under 0.03 eV, or once they are under 0.35 eV/Å and two steps have gained under 0.03 eV.", "check_against_measurements": {"summary": "The calculated electron barriers were compared with 84 published values, for cleanly laid metals and a few silicides on 16 semiconductors, and their difference between two semiconductors under one contact was 0.42 eV off (root mean square), or 0.38 eV without two partly finished cases. Diamond, SiC, GaN and ZnO were then set aside, as their barriers had been 0.6 to 1.2 eV off in separate checks of changing the contact, and on the other eleven it was 0.30 eV off, against 0.58 eV for predicting none, with barriers that were 0.16 eV too low on average, and nearly 0.4 eV on ZnS, ZnTe and CdTe. The difference between two contacts on one III–V crystal was worse than predicting none, and so was that between two nitrides or other such compounds on Si or Ge. On Ge, counting a later comparison, six of the seven contacts that were calculated under 0.35 eV measure 0.49 to 0.60. The ordered alloys, InAs, GaSb, AlSb, AlP, BP, BAs, BeTe, CdSe, the polar faces of CdS, compound contacts on any of these but Si and Ge, hole barriers, interface energies and the effect of changing the face are unchecked.", "properties": {"electron barrier": {"bar": "missed, with an error in a change of 0.42 eV, against a bar of 0.40 and 1.50 for predicting no change, once two partly finished cases are counted", "least_change_taken_as_resolved": "0.45 eV"}}, "failed": {"a barrier's change between two contacts on one III–V crystal": "an error in a change of 0.22 eV, against a bar of 0.40 and 0.17 for predicting no change", "a barrier's change between two nitrides or other such compounds on Si or Ge": "an error in a change of 0.36 eV, against a bar of 0.40 and 0.26 for predicting no change"}}, "notes": ["on this polar face the barrier is rough, as the potential's slope in the semiconductor's middle is followed in a straight line to the face", "every interface is clean and at 0 K; the search lets the outer 3 to 4 Å of each crystal mix, which for a reactive metal can take up most or all of the contact, as that may be only 11 Å thick", "the search is short and can miss the lowest arrangement, and the barriers have no image lowering or band bending", "the k-mesh is shifted to leave out the zone's centre, so states at a band's very edge aren't sampled; a negative barrier means that the Fermi level lies in the band, and its size is rough", "VASP supplied the band edges' small steps from the k-mesh to the true extrema, and the spin–orbit shift", "the search could add or remove outer atoms, so the element that meets the contact needn't be the one that usually ends this face"], "caution": "Some of these results are doubtful; see the notes after them.", "electron_barrier_eV": 0.73, "hole_barrier_eV": 0.68, "hse06_band_gap_eV": 1.41, "interface_energy_J_per_m2": -1.13, "interface_energy_with_no_reservoir_J_per_m2": 0.99, "values_are": "means over the cells", "cells_without_a_result": 0, "barrier_standard_error_eV": 0.9, "barrier_standard_error_is": "from these cells' scatter", "chemical_potentials_against_the_elements_eV": {"Cd": -0.76, "Se": -0.76, "Pd": -1.44, "Co": -1.44, "O": -0.72}, "cells": [{"contact_face": "(0001)", "contact_strains_percent": [0.7, 0.7], "area_angstrom2": 49.1, "formula": "Cd25Co21O43Pd14Se21", "electron_barrier_eV": 1.63, "hole_barrier_eV": -0.21, "interface_energy_J_per_m2": -1.27, "rough_electron_barrier_at_the_opposite_face_eV": 0.06, "depth_of_the_deepest_atom_whose_bonding_differs_from_the_bulks_angstrom": 4.2, "k_mesh": [4, 4, 1], "largest_force_eV_per_angstrom": 0.03, "relaxation_settled": true, "thickest_mixed_layer_angstrom": 0.8, "contact_atoms": 78, "contact_atoms_over_3.6_angstrom_from_the_semiconductors": 50, "structure_from_the_learned_potential": {"lattice_angstrom": [[6.519, 3.764, 0.0], [-6.519, 3.764, 0.0], [4.172, -0.298, 42.299]], "species": ["O", "O", "O", "O", "O", "O", "O", "Co", "Co", "Co", "Co", "Co", "Co", "Co", "O", "O", "O", "O", "O", "O", "O", "Cd", "Cd", "Cd", "Cd", "Se", "Se", "Se", "Cd", "Cd", "Cd", "Se", "Se", "Se", "Cd", "Cd", "Cd", "Se", "Se", "Se", "Cd", "Cd", "Cd", "Se", "Se", "Se", "Cd", "Cd", "Cd", "Se", "Se", "Se", "Cd", "Cd", "Cd", "Se", "Se", "Se", "Cd", "Cd", "Cd", "Se", "Se", "Se", "O", "Cd", "Cd", "Cd", "O", "O", "O", "O", "O", "O", "O", "Co", "Co", "Co", "Co", "Co", "Co", "Co", "O", "O", "O", "O", "O", "O", "O", "Pd", "Pd", "Pd", "Pd", "Pd", "Pd", "Pd", "O", "O", "O", "O", "O", "O", "O", "Co", "Co", "Co", "Co", "Co", "Co", "Co", "O", "O", "O", "O", "O", "O", "O", "Pd", "Pd", "Pd", "Pd", "Pd", "Pd", "Pd"], "cartesian_positions_angstrom": [[-2.037, 1.532, -17.013], [-2.94, 4.224, -17.004], [0.778, 0.976, -17.003], [2.616, 3.149, -16.99], [-0.147, 3.688, -16.989], [1.679, 5.833, -16.973], [-1.1, 6.372, -16.984], [2.321, 1.526, -16.075], [-0.472, 2.064, -16.08], [-3.261, 2.614, -16.066], [4.174, 3.689, -16.058], [-1.402, 4.745, -16.055], [0.445, 6.915, -16.033], [1.389, 4.214, -16.025], [-1.703, 3.106, -15.111], [2.959, 4.806, -15.069], [1.075, 2.57, -15.097], [5.693, 4.246, -15.089], [-2.635, 5.841, -15.077], [-4.519, 3.672, -15.04], [0.145, 5.318, -15.013], [1.712, 5.807, -13.293], [-1.734, 1.569, -13.285], [1.809, 1.593, -13.209], [-1.433, 5.683, -13.203], [2.603, 3.744, -11.943], [-2.542, 3.707, -11.953], [0.04, 7.507, -11.924], [-2.19, 3.759, -9.306], [2.2, 3.767, -9.324], [0.011, -0.02, -9.188], [2.175, 1.27, -8.42], [-2.162, 1.262, -8.417], [0.004, 4.978, -8.45], [2.173, 1.255, -5.757], [-2.173, 1.255, -5.757], [0.0, 5.018, -5.757], [-2.173, 3.764, -4.877], [0.0, 0.0, -4.877], [2.173, 3.764, -4.877], [-2.173, 3.764, -2.212], [0.0, 0.0, -2.212], [2.173, 3.764, -2.212], [2.173, 1.255, -1.332], [-2.173, 1.255, -1.332], [0.0, 5.018, -1.332], [2.173, 1.255, 1.332], [-2.173, 1.255, 1.332], [0.0, 5.018, 1.332], [-2.173, 3.764, 2.212], [0.0, 0.0, 2.212], [2.173, 3.764, 2.212], [-2.173, 3.764, 4.877], [0.0, 0.0, 4.877], [2.173, 3.764, 4.877], [2.173, 1.255, 5.757], [-2.173, 1.255, 5.757], [0.0, 5.018, 5.757], [2.165, 1.246, 8.399], [-2.183, 1.248, 8.654], [-0.007, 5.012, 8.349], [0.11, 7.428, 9.257], [2.023, 3.698, 9.256], [-2.16, 3.91, 9.258], [-2.187, 1.243, 10.954], [2.459, 4.306, 11.757], [5.873, 3.732, 11.752], [-1.864, 3.218, 11.756], [-0.371, 3.38, 13.503], [1.56, 5.516, 13.502], [-1.257, 6.122, 13.503], [0.555, 0.692, 13.51], [-3.095, 3.9, 13.51], [2.472, 2.898, 13.51], [-2.196, 1.242, 13.596], [-4.37, 5.005, 14.425], [-1.575, 4.474, 14.484], [0.293, 6.615, 14.484], [1.212, 3.927, 14.484], [4.01, 3.394, 14.504], [-0.645, 1.777, 14.503], [-3.435, 2.318, 14.503], [-4.676, 3.412, 15.411], [-2.835, 5.536, 15.411], [0.924, 2.305, 15.411], [-0.023, 5.006, 15.429], [2.754, 4.464, 15.446], [5.578, 3.917, 15.446], [-1.88, 2.872, 15.446], [0.916, 2.308, 17.408], [2.764, 4.466, 17.427], [-0.024, 5.002, 17.417], [-2.826, 5.536, 17.407], [-1.883, 2.857, 17.427], [-4.68, 3.4, 17.408], [5.567, 3.922, 17.428], [0.904, 2.312, 19.412], [2.77, 4.466, 19.423], [-0.026, 5.001, 19.418], [-2.819, 5.538, 19.411], [-1.888, 2.847, 19.424], [-4.684, 3.387, 19.413], [5.558, 3.926, 19.424], [0.593, 0.699, 20.365], [2.456, 2.85, 20.362], [-0.337, 3.387, 20.366], [-3.132, 3.925, 20.363], [-2.2, 1.237, 20.374], [1.524, 5.539, 20.366], [-1.27, 6.075, 20.366], [0.283, 6.615, 21.315], [-4.372, 5.002, 21.307], [-0.645, 1.775, 21.322], [-3.444, 2.316, 21.318], [4.007, 3.385, 21.317], [1.217, 3.925, 21.311], [-1.579, 4.462, 21.311], [1.226, 3.925, 23.306], [-3.444, 2.315, 23.317], [0.276, 6.615, 23.313], [4.016, 3.387, 23.314], [-1.573, 4.45, 23.307], [-4.378, 4.999, 23.3], [-0.656, 1.772, 23.324]]}, "structure_relaxed_in_r2scan": {"lattice_angstrom": [[6.519, 3.764, 0.0], [-6.519, 3.764, 0.0], [4.179, -0.3, 42.324]], "species": ["O", "O", "O", "O", "O", "O", "O", "Co", "Co", "Co", "Co", "Co", "Co", "Co", "O", "O", "O", "O", "O", "O", "O", "Cd", "Cd", "Cd", "Cd", "Se", "Se", "Se", "Cd", "Cd", "Cd", "Se", "Se", "Se", "Cd", "Cd", "Cd", "Se", "Se", "Se", "Cd", "Cd", "Cd", "Se", "Se", "Se", "Cd", "Cd", "Cd", "Se", "Se", "Se", "Cd", "Cd", "Cd", "Se", "Se", "Se", "Cd", "Cd", "Cd", "Se", "Se", "Se", "O", "Cd", "Cd", "Cd", "O", "O", "O", "O", "O", "O", "O", "Co", "Co", "Co", "Co", "Co", "Co", "Co", "O", "O", "O", "O", "O", "O", "O", "Pd", "Pd", "Pd", "Pd", "Pd", "Pd", "Pd", "O", "O", "O", "O", "O", "O", "O", "Co", "Co", "Co", "Co", "Co", "Co", "Co", "O", "O", "O", "O", "O", "O", "O", "Pd", "Pd", "Pd", "Pd", "Pd", "Pd", "Pd"], "cartesian_positions_angstrom": [[-2.046, 1.534, -17.027], [-2.951, 4.229, -17.01], [0.772, 0.978, -17.012], [2.606, 3.149, -16.998], [-0.157, 3.693, -16.997], [1.671, 5.834, -16.986], [-1.107, 6.371, -16.995], [2.311, 1.53, -16.074], [-0.481, 2.068, -16.089], [-3.268, 2.616, -16.074], [4.166, 3.692, -16.066], [-1.412, 4.749, -16.056], [0.439, 6.917, -16.04], [1.381, 4.217, -16.03], [-1.714, 3.105, -15.107], [2.951, 4.81, -15.065], [1.063, 2.574, -15.087], [5.685, 4.246, -15.088], [-2.647, 5.845, -15.071], [-4.527, 3.67, -15.036], [0.138, 5.325, -15.007], [1.723, 5.794, -13.293], [-1.708, 1.58, -13.29], [1.826, 1.581, -13.212], [-1.437, 5.693, -13.206], [2.621, 3.735, -11.946], [-2.527, 3.704, -11.948], [0.054, 7.502, -11.922], [-2.189, 3.755, -9.298], [2.2, 3.762, -9.326], [0.011, -0.019, -9.193], [2.178, 1.269, -8.422], [-2.161, 1.26, -8.419], [0.008, 4.98, -8.457], [2.173, 1.255, -5.757], [-2.173, 1.255, -5.757], [0.0, 5.018, -5.757], [-2.173, 3.764, -4.877], [0.0, 0.0, -4.877], [2.173, 3.764, -4.877], [-2.173, 3.764, -2.212], [0.0, 0.0, -2.212], [2.173, 3.764, -2.212], [2.173, 1.255, -1.332], [-2.173, 1.255, -1.332], [0.0, 5.018, -1.332], [2.173, 1.255, 1.332], [-2.173, 1.255, 1.332], [0.0, 5.018, 1.332], [-2.173, 3.764, 2.212], [0.0, 0.0, 2.212], [2.173, 3.764, 2.212], [-2.173, 3.764, 4.877], [0.0, 0.0, 4.877], [2.173, 3.764, 4.877], [2.173, 1.255, 5.757], [-2.173, 1.255, 5.757], [0.0, 5.018, 5.757], [2.162, 1.247, 8.388], [-2.184, 1.251, 8.674], [-0.01, 5.012, 8.336], [0.111, 7.426, 9.248], [2.02, 3.696, 9.246], [-2.163, 3.911, 9.248], [-2.189, 1.243, 10.974], [2.451, 4.285, 11.745], [5.893, 3.738, 11.744], [-1.878, 3.231, 11.745], [-0.373, 3.379, 13.51], [1.559, 5.515, 13.509], [-1.257, 6.12, 13.509], [0.554, 0.69, 13.516], [-3.096, 3.898, 13.516], [2.47, 2.897, 13.515], [-2.198, 1.241, 13.609], [-4.37, 5.004, 14.439], [-1.575, 4.472, 14.494], [0.291, 6.613, 14.494], [1.213, 3.926, 14.494], [4.011, 3.393, 14.518], [-0.646, 1.776, 14.518], [-3.437, 2.316, 14.518], [-4.682, 3.411, 15.425], [-2.834, 5.532, 15.425], [0.924, 2.307, 15.425], [-0.024, 5.004, 15.438], [2.752, 4.461, 15.46], [5.578, 3.916, 15.46], [-1.882, 2.872, 15.46], [0.913, 2.308, 17.416], [2.761, 4.464, 17.436], [-0.026, 5.002, 17.423], [-2.828, 5.536, 17.415], [-1.885, 2.858, 17.436], [-4.682, 3.399, 17.416], [5.566, 3.921, 17.436], [0.903, 2.313, 19.424], [2.769, 4.466, 19.435], [-0.027, 5.0, 19.428], [-2.82, 5.538, 19.423], [-1.889, 2.847, 19.435], [-4.685, 3.387, 19.424], [5.558, 3.926, 19.436], [0.594, 0.7, 20.378], [2.456, 2.85, 20.376], [-0.337, 3.387, 20.38], [-3.132, 3.925, 20.376], [-2.2, 1.237, 20.387], [1.525, 5.539, 20.38], [-1.27, 6.076, 20.379], [0.283, 6.615, 21.331], [-4.373, 5.001, 21.321], [-0.645, 1.775, 21.336], [-3.444, 2.316, 21.334], [4.007, 3.385, 21.333], [1.216, 3.925, 21.328], [-1.58, 4.462, 21.327], [1.224, 3.928, 23.322], [-3.445, 2.314, 23.331], [0.273, 6.614, 23.327], [4.015, 3.39, 23.329], [-1.574, 4.452, 23.321], [-4.38, 5.0, 23.313], [-0.658, 1.772, 23.336]]}}, {"contact_face": "(0001)", "contact_strains_percent": [2.5, 2.5], "area_angstrom2": 65.4, "formula": "Cd31Co27O54Pd18Se28", "electron_barrier_eV": -0.17, "hole_barrier_eV": 1.58, "interface_energy_J_per_m2": -1.0, "rough_electron_barrier_at_the_opposite_face_eV": 1.5, "k_mesh": [4, 4, 1], "largest_force_eV_per_angstrom": 0.034, "relaxation_settled": true, "thickest_mixed_layer_angstrom": 0.0, "contact_atoms": 99, "contact_atoms_over_3.6_angstrom_from_the_semiconductors": 64, "structure_from_the_learned_potential": {"lattice_angstrom": [[8.692, 0.0, 0.0], [4.346, 7.528, 0.0], [-0.07, 0.409, 41.537]], "species": ["O", "O", "O", "O", "O", "O", "O", "O", "O", "Co", "Co", "Co", "Co", "Co", "Co", "Co", "Co", "Co", "O", "O", "O", "O", "O", "O", "O", "O", "O", "Cd", "Cd", "Cd", "Cd", "Se", "Se", "Se", "Se", "Cd", "Cd", "Cd", "Cd", "Se", "Se", "Se", "Se", "Cd", "Cd", "Cd", "Cd", "Se", "Se", "Se", "Se", "Cd", "Cd", "Cd", "Cd", "Se", "Se", "Se", "Se", "Cd", "Cd", "Cd", "Cd", "Se", "Se", "Se", "Se", "Cd", "Cd", "Cd", "Cd", "Se", "Se", "Se", "Se", "Cd", "Cd", "Cd", "Cd", "Se", "Se", "Se", "Se", "Cd", "Cd", "Cd", "O", "O", "O", "O", "O", "O", "O", "O", "O", "Co", "Co", "Co", "Co", "Co", "Co", "Co", "Co", "Co", "O", "O", "O", "O", "O", "O", "O", "O", "O", "Pd", "Pd", "Pd", "Pd", "Pd", "Pd", "Pd", "Pd", "Pd", "O", "O", "O", "O", "O", "O", "O", "O", "O", "Co", "Co", "Co", "Co", "Co", "Co", "Co", "Co", "Co", "O", "O", "O", "O", "O", "O", "O", "O", "O", "Pd", "Pd", "Pd", "Pd", "Pd", "Pd", "Pd", "Pd", "Pd"], "cartesian_positions_angstrom": [[7.213, 6.684, -16.806], [10.158, 6.685, -16.806], [4.34, 1.707, -16.806], [7.251, 1.688, -16.789], [1.428, 1.687, -16.789], [8.686, 4.172, -16.789], [4.34, 6.69, -16.742], [5.781, 4.193, -16.742], [2.898, 4.192, -16.743], [8.685, 5.868, -15.902], [2.896, 0.839, -15.902], [5.782, 0.84, -15.902], [10.124, 3.346, -15.837], [8.685, 0.854, -15.836], [7.246, 3.346, -15.837], [5.796, 5.866, -15.812], [4.339, 3.342, -15.812], [11.574, 5.866, -15.813], [8.685, 7.534, -15.027], [10.085, 5.032, -14.931], [2.873, 2.468, -14.93], [1.474, 0.045, -14.931], [7.287, 5.032, -14.931], [5.806, 2.468, -14.93], [8.686, 2.515, -14.925], [7.205, 0.044, -14.93], [4.339, 5.024, -14.888], [8.691, 5.007, -12.957], [6.533, 1.272, -12.957], [2.158, 1.268, -12.955], [4.342, 5.024, -12.634], [8.691, 7.533, -12.031], [8.689, 0.044, -11.917], [6.549, 3.752, -11.917], [10.829, 3.749, -11.917], [4.344, 0.002, -9.412], [6.533, 3.756, -9.292], [8.689, 0.02, -9.291], [10.846, 3.756, -9.291], [6.495, 1.245, -8.394], [8.688, 5.044, -8.394], [2.189, 1.245, -8.394], [4.342, 5.02, -8.4], [6.519, 1.255, -5.757], [8.692, 5.018, -5.757], [2.173, 1.255, -5.757], [4.346, 5.018, -5.757], [0.0, 0.0, -4.877], [2.173, 3.764, -4.877], [4.346, 0.0, -4.877], [6.519, 3.764, -4.877], [0.0, 0.0, -2.212], [2.173, 3.764, -2.212], [4.346, 0.0, -2.212], [6.519, 3.764, -2.212], [6.519, 1.255, -1.332], [8.692, 5.018, -1.332], [2.173, 1.255, -1.332], [4.346, 5.018, -1.332], [6.519, 1.255, 1.332], [8.692, 5.018, 1.332], [2.173, 1.255, 1.332], [4.346, 5.018, 1.332], [0.0, 0.0, 2.212], [2.173, 3.764, 2.212], [4.346, 0.0, 2.212], [6.519, 3.764, 2.212], [0.0, 0.0, 4.877], [2.173, 3.764, 4.877], [4.346, 0.0, 4.877], [6.519, 3.764, 4.877], [6.519, 1.255, 5.757], [8.692, 5.018, 5.757], [2.173, 1.255, 5.757], [4.346, 5.018, 5.757], [6.471, 1.381, 8.399], [8.668, 4.89, 8.394], [2.209, 1.363, 8.4], [4.353, 5.012, 8.372], [8.685, 7.443, 9.191], [8.682, 0.122, 9.198], [2.248, 3.779, 9.504], [6.436, 3.777, 9.546], [4.275, 3.755, 11.418], [8.622, 1.262, 11.478], [8.616, 6.336, 11.489], [4.274, 5.398, 13.022], [8.62, 2.875, 13.021], [7.215, 5.473, 13.03], [10.025, 5.471, 13.03], [5.678, 2.947, 13.047], [7.193, 0.443, 13.05], [2.866, 2.945, 13.052], [1.356, 0.442, 13.054], [4.272, 0.408, 13.076], [2.821, 4.608, 13.988], [5.724, 4.608, 13.988], [4.273, 7.108, 13.995], [8.62, 4.602, 13.99], [7.162, 2.097, 13.999], [1.384, 2.096, 14.001], [10.072, 7.121, 14.008], [4.272, 2.097, 14.014], [7.167, 7.122, 14.01], [7.172, 3.771, 14.91], [11.519, 6.274, 14.915], [10.068, 3.772, 14.91], [5.72, 6.274, 14.915], [4.274, 3.782, 14.92], [8.618, 1.258, 14.92], [8.62, 6.27, 14.924], [5.726, 1.263, 14.929], [2.822, 1.263, 14.931], [10.067, 3.767, 16.904], [8.618, 1.254, 16.912], [11.518, 6.272, 16.908], [7.169, 3.767, 16.904], [5.724, 1.258, 16.914], [8.619, 6.269, 16.913], [4.272, 3.775, 16.914], [2.821, 1.258, 16.915], [5.718, 6.272, 16.908], [10.068, 3.765, 18.909], [8.618, 1.254, 18.911], [11.518, 6.272, 18.914], [7.167, 3.765, 18.909], [5.722, 1.256, 18.913], [8.618, 6.272, 18.909], [4.271, 3.768, 18.914], [2.821, 1.256, 18.913], [5.717, 6.272, 18.914], [2.821, 2.929, 19.841], [1.372, 0.418, 19.842], [4.27, 5.437, 19.85], [8.617, 2.928, 19.837], [7.169, 0.417, 19.842], [10.067, 5.436, 19.84], [5.72, 2.929, 19.841], [4.271, 0.418, 19.836], [7.167, 5.436, 19.84], [4.272, 2.091, 20.763], [7.17, 7.11, 20.762], [5.722, 4.6, 20.782], [1.373, 2.092, 20.767], [4.272, 7.111, 20.783], [2.822, 4.6, 20.782], [7.17, 2.092, 20.766], [10.066, 7.11, 20.762], [8.618, 4.6, 20.766], [8.617, 4.587, 22.767], [7.177, 2.094, 22.768], [10.08, 7.098, 22.758], [5.714, 4.601, 22.794], [4.27, 2.106, 22.758], [7.153, 7.098, 22.758], [2.827, 4.601, 22.794], [1.364, 2.094, 22.768], [4.27, 7.101, 22.794]]}, "structure_relaxed_in_r2scan": {"lattice_angstrom": [[8.692, 0.0, 0.0], [4.346, 7.528, 0.0], [-0.07, 0.411, 41.552]], "species": ["O", "O", "O", "O", "O", "O", "O", "O", "O", "Co", "Co", "Co", "Co", "Co", "Co", "Co", "Co", "Co", "O", "O", "O", "O", "O", "O", "O", "O", "O", "Cd", "Cd", "Cd", "Cd", "Se", "Se", "Se", "Se", "Cd", "Cd", "Cd", "Cd", "Se", "Se", "Se", "Se", "Cd", "Cd", "Cd", "Cd", "Se", "Se", "Se", "Se", "Cd", "Cd", "Cd", "Cd", "Se", "Se", "Se", "Se", "Cd", "Cd", "Cd", "Cd", "Se", "Se", "Se", "Se", "Cd", "Cd", "Cd", "Cd", "Se", "Se", "Se", "Se", "Cd", "Cd", "Cd", "Cd", "Se", "Se", "Se", "Se", "Cd", "Cd", "Cd", "O", "O", "O", "O", "O", "O", "O", "O", "O", "Co", "Co", "Co", "Co", "Co", "Co", "Co", "Co", "Co", "O", "O", "O", "O", "O", "O", "O", "O", "O", "Pd", "Pd", "Pd", "Pd", "Pd", "Pd", "Pd", "Pd", "Pd", "O", "O", "O", "O", "O", "O", "O", "O", "O", "Co", "Co", "Co", "Co", "Co", "Co", "Co", "Co", "Co", "O", "O", "O", "O", "O", "O", "O", "O", "O", "Pd", "Pd", "Pd", "Pd", "Pd", "Pd", "Pd", "Pd", "Pd"], "cartesian_positions_angstrom": [[7.213, 6.684, -16.816], [10.157, 6.684, -16.816], [4.339, 1.706, -16.815], [7.247, 1.685, -16.801], [1.43, 1.685, -16.801], [8.685, 4.175, -16.802], [4.339, 6.687, -16.756], [5.779, 4.193, -16.756], [2.899, 4.193, -16.756], [8.685, 5.865, -15.914], [2.894, 0.84, -15.914], [5.784, 0.84, -15.914], [10.122, 3.344, -15.854], [8.685, 0.856, -15.854], [7.248, 3.344, -15.854], [5.797, 5.866, -15.826], [4.339, 3.341, -15.825], [11.574, 5.866, -15.825], [8.686, 7.534, -15.04], [10.081, 5.033, -14.93], [2.872, 2.465, -14.93], [1.477, 0.047, -14.932], [7.29, 5.034, -14.932], [5.808, 2.465, -14.931], [8.686, 2.515, -14.925], [7.203, 0.048, -14.931], [4.34, 5.025, -14.882], [8.686, 5.001, -12.953], [6.532, 1.269, -12.954], [2.15, 1.267, -12.952], [4.336, 5.02, -12.644], [8.693, 7.534, -12.015], [8.691, 0.042, -11.904], [6.55, 3.752, -11.903], [10.829, 3.749, -11.901], [4.348, 0.005, -9.38], [6.535, 3.761, -9.283], [8.694, 0.02, -9.284], [10.855, 3.761, -9.282], [6.502, 1.248, -8.392], [8.693, 5.043, -8.392], [2.191, 1.248, -8.392], [4.347, 5.022, -8.396], [6.519, 1.255, -5.757], [8.692, 5.018, -5.757], [2.173, 1.255, -5.757], [4.346, 5.018, -5.757], [0.0, 0.0, -4.877], [2.173, 3.764, -4.877], [4.346, 0.0, -4.877], [6.519, 3.764, -4.877], [0.0, 0.0, -2.212], [2.173, 3.764, -2.212], [4.346, 0.0, -2.212], [6.519, 3.764, -2.212], [6.519, 1.255, -1.332], [8.692, 5.018, -1.332], [2.173, 1.255, -1.332], [4.346, 5.018, -1.332], [6.519, 1.255, 1.332], [8.692, 5.018, 1.332], [2.173, 1.255, 1.332], [4.346, 5.018, 1.332], [0.0, 0.0, 2.212], [2.173, 3.764, 2.212], [4.346, 0.0, 2.212], [6.519, 3.764, 2.212], [0.0, 0.0, 4.877], [2.173, 3.764, 4.877], [4.346, 0.0, 4.877], [6.519, 3.764, 4.877], [6.519, 1.255, 5.757], [8.692, 5.018, 5.757], [2.173, 1.255, 5.757], [4.346, 5.018, 5.757], [6.465, 1.375, 8.395], [8.665, 4.886, 8.386], [2.212, 1.365, 8.397], [4.347, 5.024, 8.363], [8.685, 7.442, 9.184], [8.684, 0.125, 9.191], [2.253, 3.787, 9.497], [6.43, 3.783, 9.53], [4.276, 3.744, 11.428], [8.624, 1.246, 11.484], [8.617, 6.34, 11.492], [4.274, 5.395, 13.027], [8.62, 2.871, 13.024], [7.216, 5.472, 13.033], [10.024, 5.47, 13.033], [5.675, 2.944, 13.049], [7.192, 0.44, 13.052], [2.868, 2.942, 13.053], [1.358, 0.439, 13.056], [4.272, 0.407, 13.081], [2.824, 4.604, 13.995], [5.724, 4.605, 13.995], [4.274, 7.106, 14.003], [8.62, 4.603, 13.996], [7.165, 2.094, 14.006], [1.383, 2.094, 14.009], [10.071, 7.119, 14.018], [4.273, 2.097, 14.026], [7.169, 7.119, 14.02], [7.172, 3.77, 14.918], [11.519, 6.272, 14.923], [10.066, 3.77, 14.92], [5.72, 6.271, 14.924], [4.274, 3.782, 14.934], [8.618, 1.255, 14.932], [8.62, 6.268, 14.937], [5.728, 1.262, 14.94], [2.82, 1.262, 14.942], [10.067, 3.767, 16.911], [8.618, 1.254, 16.919], [11.518, 6.273, 16.914], [7.169, 3.768, 16.91], [5.726, 1.258, 16.921], [8.619, 6.269, 16.921], [4.272, 3.776, 16.921], [2.819, 1.26, 16.923], [5.719, 6.271, 16.914], [10.068, 3.765, 18.914], [8.618, 1.254, 18.917], [11.518, 6.272, 18.917], [7.167, 3.765, 18.913], [5.722, 1.256, 18.917], [8.618, 6.272, 18.915], [4.271, 3.768, 18.92], [2.821, 1.257, 18.918], [5.717, 6.272, 18.917], [2.822, 2.93, 19.847], [1.373, 0.418, 19.847], [4.271, 5.438, 19.855], [8.617, 2.928, 19.842], [7.17, 0.418, 19.847], [10.068, 5.436, 19.845], [5.721, 2.93, 19.847], [4.272, 0.419, 19.842], [7.168, 5.436, 19.845], [4.272, 2.092, 20.77], [7.169, 7.11, 20.769], [5.721, 4.601, 20.788], [1.373, 2.092, 20.773], [4.272, 7.11, 20.788], [2.822, 4.601, 20.788], [7.169, 2.092, 20.773], [10.066, 7.11, 20.769], [8.618, 4.6, 20.772], [8.616, 4.59, 22.775], [7.176, 2.095, 22.776], [10.081, 7.101, 22.767], [5.713, 4.604, 22.803], [4.271, 2.108, 22.768], [7.153, 7.1, 22.767], [2.828, 4.604, 22.803], [1.364, 2.095, 22.776], [4.271, 7.102, 22.804]]}}], "notes_on_the_results": {"notes": ["at electron barriers under 0.16 eV the Fermi level is inside r²SCAN's own conduction band, whose electrons may hold the barrier up", "at hole barriers under 0.16 eV the Fermi level is inside r²SCAN's own valence band, whose holes may hold the barrier up", "a negative interface energy may mean that the two crystals gain by reacting, or may come from where a free chemical potential was put in its range. The barrier is that of the arrangements found, and another search could give a different one", "the search could add or remove atoms at the chemical potentials given, as if from a reservoir, and the interface energy includes what that gained; had the two crystals been their only source, with pure elements left over, the same cells would give 0.99 J/m², or less if those elements reacted in turn", "the calculated gap is 0.2 to 0.4 eV narrower than the measured one"]}, "run_times": ["structure search with the learned potential PET-MAD, 2 runs (124 to 158 atoms): 720 to 961 s each on 16 vCPUs (AMD EPYC).", "r²SCAN relaxation in our DFT code, 2 runs (124 to 158 atoms): 176 to 260 s each on 16 vCPUs (AMD EPYC).", "r²SCAN single point in our DFT code (124 atoms): 777 s on 16 vCPUs (AMD EPYC).", "r²SCAN single point in our DFT code (158 atoms): 448 s on 16 vCPUs (AMD EPYC)."]}